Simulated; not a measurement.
{"formula": "CsSbS2", "space_group": "P2_1/c", "property": "relaxed structure and ground state", "method": {"name": "PBEsol", "program": "VASP 6.6.1", "in_general": "The crystal is relaxed with density functional theory in VASP, a plane-wave PAW code, using PBEsol, a GGA functional, with spin. DFT starts from a learned potential's guess (PET-MAD or PET-OMat) where that lies near the starting structure, and from the starting structure too where the guess goes far. A few collinear magnetic orders are tried wherever a moment survives, and the relaxation keeps the starting symmetry unless such an order lowers it. All this is at 0 K, for perfectly ordered crystals, without zero-point energy, spin–orbit coupling, a Hubbard U or long-range dispersion forces. VASP gives the energies, forces and stresses, and our own optimiser moves the atoms and the cell, with the stress corrected for the finite cutoff."}, "values": {"volume_Å3_per_atom": 31.56, "density_g_per_cm3": 4.19, "formation_energy_eV_per_atom": -0.749, "band_gap_eV": 1.66, "least_direct_gap_eV": 1.91, "magnetic_order": "none"}, "structure": {"cell": {"a": 7.476, "b": 9.719, "c": 7.124, "beta": 102.7}, "sites": [["Cs", "4e", 0.1496, 0.0652, 0.2889], ["Sb", "4e", 0.415, 0.6688, 0.3682], ["S", "4e", 0.1876, 0.7463, 0.5469], ["S", "4e", 0.3266, 0.068, 0.7984]], "relaxed_in": "PBEsol", "starting_structure": "a measured one from the Crystallography Open Database", "before_relaxation": {"space_group": "P2_1/c", "cell": {"a": 7.715, "b": 9.784, "c": 7.059, "beta": 101.44}, "sites": [["Cs", "4e", 0.1556, 0.0738, 0.2877], ["Sb", "4e", 0.3987, 0.6651, 0.3505], ["S", "4e", 0.1885, 0.7451, 0.5447], ["S", "4e", 0.3118, 0.0662, 0.8022]]}}, "measured": ["Measured at an unlisted temperature: a = 7.715 Å, b = 9.784 Å, c = 7.059 Å and β = 101.44° (Doklady Akademii Nauk SSSR 251, 603, 1980; COD 1530125). The relaxed volume is 3.3% smaller. In the measured cell, the relaxed fractional coordinates put every atom within 0.17 Å of its measured place."], "notes_on_the_results": {"notes": ["Relaxed CsSbS₂: space group P2_1/c, 16 atoms in the primitive cell, 31.56 Å³ per atom, 4.19 g/cm³", "Neighbours: Cs has 9 S at 3.52 to 4.30 Å, 3 Sb (1 at 3.80, 1 at 4.24 and 1 at 4.31 Å) and 2 Cs at 4.31 and 4.42 Å. Sb has 4 S at 2.42 to 2.88 Å [SbS₄, with angles of 87 to 177°]. S1 has 2 Sb at 2.46 and 2.66 Å (99° apart) and 4 Cs at 3.52 to 3.58 Å. S2 has 2 Sb at 2.42 and 2.88 Å (93° apart) and 5 Cs at 3.58 to 4.30 Å. The shortest Sb–Sb distance is 3.85 Å.", "Formation energy: −0.749 eV per atom, from bcc Cs (space group Im-3m), rhombohedral Sb (space group R-3m) and orthorhombic S₈ (space group Fddd).", "Magnetism: no moments survive from a start with parallel spins.", "Band gap (PBEsol): 1.66 eV, indirect, from a point near k = (0.01, 0, −0.39) to a point near k = (0.31, 0, 0). The least direct gap is 1.91 eV, at a point near k = (0.24, 0.19, 0.03). Here k is in the reciprocal axes of the conventional cell."]}, "run_times": {"this_calculation": ["VASP, PBEsol single point, 2 runs (16 atoms): 89 s (12 k-points, spin-polarised, light settings) and 2.0 min (40 k-points) on 32 vCPUs (AMD EPYC).", "The learned potential PET-OMat, finite-difference Hessian to precondition DFT's relaxation (16 atoms): 10 s on 4 vCPUs (AMD EPYC).", "VASP, PBEsol relaxation (16 atoms, 12 k-points, 5 steps): 2.2 min on 32 vCPUs (AMD EPYC).", "VASP, PBEsol single point with band energies (16 atoms, 20 k-points, bands at 185 k-points): 9.7 min on 32 vCPUs (AMD EPYC).", "Together these used 8.2 vCPU-hours."]}}